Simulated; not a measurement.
{"formula": "Pb3Cd3(BO3)4", "space_group": "P6_3/m", "property": "electric field gradients and quadrupole couplings", "method": {"name": "r²SCAN", "program": "dft", "known_error": "In our tests on 74 crystals, 83 quadrupole couplings of various elements lay typically 10% from the measured ones, and within 25% four times in five, though small ones can be far off."}, "notes": ["The gradients are for atoms at rest. Vzz is the tensor's principal value of largest size. A coupling is the size of eQVzz/h, for the isotope's tabulated quadrupole moment Q (Stone, IAEA, INDC(NDS)-0833, 2021). A site's number counts its element's sites in the structure's order.", "Spin–orbit coupling is left out, which can move the gradients at and beside Pb. In our tests it moved some heavy elements' by next to nothing, and Bi's in Bi₂Se₃ by over half.", "We haven't compared a gradient at Pb with measurement, so the known error doesn't cover it.", "The remaining notes are on the crystal's structure and ground state.", "The gap in r²SCAN is typically 20 to 30% too narrow, by our tests."], "structure": {"cell": {"a": 10.027, "c": 7.009}, "sites": [["Pb", "6h", 0.134, 0.2864, 0.25], ["Cd", "6g", 0.5, 0, 0], ["B", "2c", "1/3", "2/3", 0.25], ["B", "6h", 0.3932, 0.1911, 0.25], ["O", "6h", 0.1876, 0.5374, 0.25], ["O", "6h", 0.4519, 0.3462, 0.25], ["O", "12i", 0.1059, 0.7524, 0.5822]], "relaxed_in": "r²SCAN", "starting_structure": "a calculated one from the Materials Project"}, "values": {"sites": {"Pb": {"Vzz_1e21_V_per_m2": -22.6, "asymmetry": 0.39}, "Cd": {"Vzz_1e21_V_per_m2": 12.6, "asymmetry": 0.5}, "B1": {"Vzz_1e21_V_per_m2": 2.61, "asymmetry": 0.0, "Vzz_axis": "along c", "isotope": "11B", "quadrupole_coupling_size_MHz": 2.56, "highest_NQR_line_MHz": 1.28}, "B2": {"Vzz_1e21_V_per_m2": 2.66, "asymmetry": 0.12, "Vzz_axis": "at right angles to c", "isotope": "11B", "quadrupole_coupling_size_MHz": 2.61, "highest_NQR_line_MHz": 1.31}, "O1": {"Vzz_1e21_V_per_m2": 5.38, "asymmetry": 0.38, "isotope": "17O", "quadrupole_coupling_size_MHz": 3.33, "highest_NQR_line_MHz": 0.973}, "O2": {"Vzz_1e21_V_per_m2": 5.02, "asymmetry": 0.26, "isotope": "17O", "quadrupole_coupling_size_MHz": 3.1, "highest_NQR_line_MHz": 0.92}, "O3": {"Vzz_1e21_V_per_m2": -4.76, "asymmetry": 0.76, "isotope": "17O", "quadrupole_coupling_size_MHz": 2.94, "highest_NQR_line_MHz": 0.811}}}, "ground_state": {"method": "r²SCAN", "program": "dft", "energy_above_hull_meV_per_atom": 0, "magnetic_order": "none"}, "notes_on_the_results": {"notes": ["By Löwdin's projections, B1's p orbital along the axis of Vzz holds 0.54 electrons, and the two across it 0.63 each on average; B2's p orbital along the axis of Vzz holds 0.56 electrons, and the two across it 0.64 each on average. These counts move charge from anions to cations, so they compare only between sites with like neighbours, and to about 0.03 electron. In our tests an imbalance of under 0.2 electron followed the gradient poorly."]}, "run_times": {"this_property": ["r²SCAN single point with electric field gradients (44 atoms, 96 k-points): 14 s on 16 vCPUs (AMD EPYC).", "r²SCAN single point (44 atoms, 96 k-points): 21 s on 16 vCPUs (AMD EPYC).", "Together these used 9.3 vCPU-minutes."]}}